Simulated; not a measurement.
{"formula": "Cr3Rh2Ir3", "space_group": "Immm", "property": "orbital make-up of the electronic states", "method": {"name": "r²SCAN, with Löwdin's projections of the states", "program": "our DFT code", "known_error": "In our tests on 61 crystals, our DFT code and VASP agreed within 0.05 eV on a centre and 1 point on a share nine times in ten, but another choice of orbitals often changes a share by 10 to 60% of itself, and typically moves a centre by 0.1 eV, or by 0.3 for an early metal's d and 0.7 for a metal's p."}, "notes": ["Our DFT code projects the states on free atoms' orbitals, made orthogonal by Löwdin's method, and our own script averages over energy, so counts and shares are approximate.", "A shell's centre is the mean energy of the middle 80% of its filled states, over all its element's atoms, and its marks are the means around their 10% and 90% points. Its count includes its share of the bonds, so a formally empty shell has one too.", "Energies are from the Fermi level, and states are counted down to −12 eV, or −17 for Cr 3d. A shell may have gaps between its marks, so its centre is a mean and needn't be a level. Weight in a distant band can pull a mark far out, and the centre too.", "Densities of states are of both spins, and are converged to about 5%, except beside narrow peaks and in dips. Those at the Fermi level are averaged over about 0.1 eV, so beside a steep edge they take in its tail.", "The rest of the states lies in shells that aren't named, such as most elements' outer s, or in no orbital, as between the atoms. Most metals' empty p shells aren't projected on, so their neighbours' counts and shares take in part of that weight.", "These states are calculated without spin–orbit coupling, which would split Ir 5d.", "The remaining notes are on the crystal's structure and ground state.", "r²SCAN puts the magnetic metals Cr, Fe and Co too low in energy beside many of their compounds, so one that has been made can seem unstable, most of all where that element is among its competing phases.", "r²SCAN can give a metal moments that are too large, or that the real one lacks, and can choose the wrong order.", "r²SCAN's large moments on Cr made several metals' volumes over 5% too large in our tests."], "caution": "The crystal's structure or ground state is in some doubt; see the notes after the results.", "structure": {"cell": {"a": 3.748, "b": 3.8, "c": 15.337}, "sites": [["Cr", "2a", 0, 0, 0], ["Cr", "4j", 0.5, 0, 0.3775], ["Rh", "4i", 0, 0, 0.2514], ["Ir", "2c", 0.5, 0.5, 0], ["Ir", "4j", 0.5, 0, 0.1264]], "relaxed_in": "r²SCAN", "starting_structure": "a calculated one from the Alexandria database"}, "values": {"filled_shells": {"Cr 3d": {"electrons_per_atom": 4.9, "centre_eV": -2.17, "lower_mark_eV": -5.0, "upper_mark_eV": -0.5}, "Rh 4d": {"electrons_per_atom": 8.2, "centre_eV": -3.13, "lower_mark_eV": -5.5, "upper_mark_eV": -0.8}, "Ir 5d": {"electrons_per_atom": 7.9, "centre_eV": -3.38, "lower_mark_eV": -5.5, "upper_mark_eV": -0.9}}, "states_at_the_fermi_level_per_eV_per_atom": 0.71, "mean_states_per_eV_per_atom_in_ranges_from_the_fermi_level": {"−1.5 to 0 eV": 1.25, "−0.3 to 0 eV": 0.87, "0 to 0.3 eV": 0.69, "0 to 1.5 eV": 0.75}, "shares_at_the_fermi_level_percent": {"Cr 3d": 34, "Ir 5d": 28, "Rh 4d": 25, "the rest": 13}, "states_at_the_fermi_level_per_eV_per_atom_of_its_element": {"Cr 3d": 0.64, "Rh 4d": 0.71, "Ir 5d": 0.53}}, "ground_state": {"method": "r²SCAN", "program": "our DFT code", "energy_above_hull_meV_per_atom": 16, "magnetic_order": "ferrimagnetic", "kind_of_order_is_decided_in_this_method": false}, "notes_on_the_results": {"notes": ["Within 1.5 eV of the Fermi level the density of states, per eV and atom and averaged over about 0.1 eV, is highest (1.48) at −1.10 eV. Within 1.5 eV of the Fermi level it is lowest (0.56) at +0.85 eV.", "The remaining notes are on the crystal's structure and ground state.", "The magnetic order is undecided, since the lowest states are too close to rank with confidence."]}, "run_times": {"this_property": ["Our DFT code, r²SCAN single point with density of states (8 atoms, 10×10×10 k-mesh, 18×18×18 k-mesh for the density of states, spin-polarised): 97 s on 16 vCPUs (AMD EPYC)."]}}